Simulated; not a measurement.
{"title": "SiH₄(g) → SiH₃* + H*, at two bonded surface atoms (bare Al and bare As) on AlAs(110)", "sort": "dissociative adsorption", "process": "epitaxy on AlAs from the vapour, or its doping, pretreatment or contamination", "equation": "SiH₄(g) → SiH₃* + H*", "surface": "AlAs(110): unreconstructed, and the face of cleavage rather than the usual one of growth. It is clean. The site is two bonded surface atoms (Al and As), which are bare. In the equation, * marks a group on the surface.", "molecules": ["silane"], "series": [{"series": "dissociative adsorption, as the crystal changes (reaction: SiH₄(g) → SiH₃* + H*; face: (110); cover of the other sites: none; site: two bonded surface atoms)", "what_changes": "the crystal", "here": "AlAs, at two bonded surface atoms (bare Al and bare As)"}, {"series": "dissociative adsorption, as the reaction changes (crystal: AlAs; face: (110); cover of the other sites: none; at two bonded surface atoms (bare Al and bare As))", "what_changes": "the reaction", "here": "SiH₄(g) → SiH₃* + H*"}, {"series": "dissociative adsorption, as the face changes (reaction: SiH₄(g) → SiH₃* + H*; crystal: AlAs; cover of the other sites: none)", "what_changes": "the face", "here": "(110), at two bonded surface atoms (bare Al and bare As)"}], "method": {"slab": "The slab has 5 atomic layers, and was built at the bulk's r²SCAN+rVV10 lattice constants. Its lowest layer is held, as is the underside's ending of H. The top's reconstruction and cover were chosen, and weren't tested against others. For this record DFT relaxed all but the 24 held atoms of the slab's 72 (Al₃₀As₃₀H₁₂), in a periodic cell of 12.02 by 11.33 Å at 90° (1.36 nm²) that is 25 Å high. Any DFT that went into making the slab beforehand, as for its lattice constants, was done in our DFT code, another plane-wave PAW code.", "dft": "Plane-wave PAW DFT in VASP 6.6.1, with a cutoff of 500 eV, a 2×2 mesh of k-points shifted from Γ by 0.5 and 0.5 of a step, Gaussian smearing of 0.02 eV and a dipole correction. Each gas is one molecule in a box, at the same cutoff. The PAW datasets are VASP's Al, As_d, H_GW and Si, whose projectors are applied in real space on slabs. Structures were converged on r²SCAN+rVV10's own forces, to 0.03 eV/Å unless a doubt says otherwise, by our optimiser, in which a learned potential only chooses the next point. Each energy is then a single point from a fresh start, with its total moment held at a whole number. Where a closed shell on a slab had orbitals that polarise easily, or a narrow gap, a start with opposed moments was tried too, and a triplet if that won, if the gap was narrow or, in r²SCAN+rVV10, if one atom had filled and empty levels close together. A molecule with a small gap was tried at other total moments. Other methods began from r²SCAN+rVV10's moments, and on a slab kept an open shell's total. The lowest state is given, and that search can miss a lower one. The values in HSE06-D3(BJ), rev-vdW-DF2 and RPBE are such single points on r²SCAN+rVV10's structures, and not those methods' own minima or saddles. RPBE has no dispersion term, so can put a state that dispersion binds, as it does a large adsorbed molecule, far too high. Short launches in RPBE start each run, seed its spins, and print the charges of r²SCAN+rVV10's orbitals, which they then hold still. Their energies and forces, of which VASP can warn, aren't used.", "search": "Paths were searched with the potential PET-MAD (PET-MAD-S 1.6, learned from r²SCAN without spin), with D3(BJ) added. From 2 choices of reacting atoms it relaxed 118 poses with the bonds half made, tried to climb from 20 of them to saddles, and drove the bonds from 10 other starts, and found 20 paths, repeats included. The choices were of these sorts: SiH₃ goes to the Al atom and H to the As atom; SiH₃ goes to the As atom and H to the Al atom. 3 of the lowest paths were then tried in DFT. The record gives one that runs downhill from the gas if there is one, and otherwise the lowest, preferring those without side reactions. Each saddle has a negative curvature in DFT, and was followed down on both sides. A lower path, or another reaction altogether, may exist. Any barrier between the gas and the path's start wasn't searched for in DFT.", "zero_point_terms": "They are harmonic, from the vibrations of 11 atoms at and around the reacting bonds, with all the others held. Each is for r²SCAN+rVV10's own states, and needn't suit a method whose value is between others. DFT's are from central differences of 0.03 Å, which soften the turning of an X–H, so that a free H₂'s or HF's reads up to about 200i cm⁻¹. "}, "known_errors": ["This sort of step missed our check against measurements. Against 3 measured activation energies of hydrides' and HCl's sticking on Si(001) and Ge(001), with zero-point terms added and the lowest of our mechanisms for each, r²SCAN+rVV10 was off by 0.33 eV on average (98% of their mean size), and too low in each. On the same structures the error was 0.26 eV (77%) in HSE06-D3(BJ), 0.21 eV (62%) in rev-vdW-DF2, 0.19 eV (57%) in RPBE. An apparent activation energy of sticking is only a rough measure of the saddle's energy from the gas. These checks, and any counts of repeated searches, are from calculations in our DFT code, another code. On our DFT code's structures for 81 cases, VASP's barriers and energies differed from that code's by a mean 0.016 eV in r²SCAN+rVV10 (1.4% of their mean size), by 0.009 eV or less in HSE06-D3(BJ) and RPBE (under 1%), and by 0.031 eV in rev-vdW-DF2 (3%). In the 38 quickest of 64 cases that were repeated whole, r²SCAN+rVV10's values differed by a median 0.013 eV (1%). But three of those searches ended with another path or site, and had values up to fourfold, or 1.5 eV, apart.", "In 94 random steps of this kind, a second search with two to four times the tries found a path more than 0.1 eV lower, or one with no barrier, in 6, where barriers averaged 1.0 eV. Six slower ones hadn't ended, and neither search can find a mechanism that wasn't among its routes.", "In our DFT code, a finer k-mesh moved barriers and reaction energies by under 0.01 eV on average (under 1%), and by 0.17 eV at most.", "Energies are electronic ones, extrapolated to no smearing, with no zero-point, thermal or entropy terms and no spin–orbit coupling. They hold for this slab and coverage, and the slab's size wasn't varied for this case."], "reacting_bonds": {"site_and_mechanism": "SiH₃ goes to the As atom and H to the Al atom", "bonds_to_form": ["Si73–As4", "H74–Al8"], "bonds_to_break": ["Si73–H74"]}, "outcome": "Two saddles were found on the path.", "values": [{"quantity": "barrier", "definition": "The energy of saddle 1 less that of the path's start. It's the path's largest rise from a minimum to a later saddle.", "eV": {"r²SCAN+rVV10": 0.76, "HSE06-D3(BJ)": 0.76, "rev-vdW-DF2": 0.79, "RPBE": 0.87}, "agreement": "The slab's 3 methods with dispersion span 0.03 eV, or 4% of r²SCAN+rVV10's value.", "zero_point_term_to_add_eV": {"r²SCAN+rVV10": -0.02}}, {"quantity": "saddle's energy from the gas", "definition": "The energy of saddle 1 less that of the reactants apart. It's negative where the saddle lies below the gas's level.", "eV": {"r²SCAN+rVV10": 0.31, "HSE06-D3(BJ)": 0.21, "rev-vdW-DF2": 0.39, "RPBE": 0.91}, "agreement": "The slab's 3 methods with dispersion agree on the sign, and span 0.18 eV, or 58% of r²SCAN+rVV10's value. RPBE, without dispersion, has the same sign as r²SCAN+rVV10.", "zero_point_term_to_add_eV": {"r²SCAN+rVV10": 0.03}}, {"quantity": "reverse barrier", "definition": "The energy of saddle 1 less that of the path's end. It's the largest such rise on the way back from the path's end.", "eV": {"r²SCAN+rVV10": 1.06, "HSE06-D3(BJ)": 1.12, "rev-vdW-DF2": 1.07, "RPBE": 1.01}, "agreement": "The slab's 3 methods with dispersion span 0.06 eV, or 6% of r²SCAN+rVV10's value.", "zero_point_term_to_add_eV": {"r²SCAN+rVV10": 0.01}}, {"quantity": "largest rise", "definition": "Each method's own largest rise from one state to a later one, between the reactants and the products, among the states that it calculated. In r²SCAN+rVV10 it's from the path's start to saddle 1.", "eV": {"r²SCAN+rVV10": 0.76, "HSE06-D3(BJ)": 0.76, "rev-vdW-DF2": 0.79, "RPBE": 0.91}, "agreement": "The slab's 3 methods with dispersion span 0.03 eV, or 4% of r²SCAN+rVV10's value.", "zero_point_term_to_add_eV": {"r²SCAN+rVV10": -0.02}}, {"quantity": "adsorption energy", "definition": "The energy of the path's start less that of the reactants apart. It's negative where the gas binds, before it reacts. Only places near the reacting sites were searched.", "eV": {"r²SCAN+rVV10": -0.45, "HSE06-D3(BJ)": -0.55, "rev-vdW-DF2": -0.4, "RPBE": 0.03}, "agreement": "The slab's 3 methods with dispersion agree on the sign, and span 0.15 eV, or 33% of r²SCAN+rVV10's value.", "zero_point_term_to_add_eV": {"r²SCAN+rVV10": 0.05}}, {"quantity": "reaction energy", "definition": "The energy of the path's end less that of the reactants apart. It's negative where the step releases energy. The product is the minimum in which this path ends, and may not be the lowest.", "eV": {"r²SCAN+rVV10": -0.75, "HSE06-D3(BJ)": -0.92, "rev-vdW-DF2": -0.68, "RPBE": -0.11}, "agreement": "The slab's 3 methods with dispersion agree on the sign, and span 0.24 eV, or 32% of r²SCAN+rVV10's value. RPBE, without dispersion, has the same sign as r²SCAN+rVV10.", "zero_point_term_to_add_eV": {"r²SCAN+rVV10": 0.02}}], "rate_constants": {"about": "log₁₀ of rates in s⁻¹ over one saddle at one site, by harmonic transition-state theory. Each takes its method's energies, and r²SCAN+rVV10's quantum vibrations of the atoms that the zero-point terms cover, with those under 50 cm⁻¹ raised to that. The spread is that of the methods with dispersion. It isn't the whole error, since tunnelling, other paths, anharmonic motion and the other atoms' entropy are left out. None is given where a barrier is too low for the theory, or from a molecule that the method binds by under 3kT. They haven't been checked against measurements, and aren't rates of growth or etching.", "tables": [{"of": "From the gas over saddle 1. It's for a free site and an ideal gas at 1 Torr, and holds while adsorbed molecules mostly desorb again. None is given where they would mostly fill the site.", "rates": [{"celsius": 400, "log10_per_second": {"r²SCAN+rVV10": -0.5, "HSE06-D3(BJ)": 0.2, "rev-vdW-DF2": -1.1, "RPBE": -5.0}, "spread_in_decades": 1.3}, {"celsius": 550, "log10_per_second": {"r²SCAN+rVV10": 0.0, "HSE06-D3(BJ)": 0.6, "rev-vdW-DF2": -0.5, "RPBE": -3.6}, "spread_in_decades": 1.1}, {"celsius": 700, "log10_per_second": {"r²SCAN+rVV10": 0.4, "HSE06-D3(BJ)": 0.9, "rev-vdW-DF2": 0.0, "RPBE": -2.7}, "spread_in_decades": 0.9}]}, {"of": "From the path's start over saddle 1. The molecule can desorb instead, so this doesn't rank gases by how readily they react.", "rates": [{"celsius": 400, "log10_per_second": {"r²SCAN+rVV10": 5.8, "HSE06-D3(BJ)": 5.8, "rev-vdW-DF2": 5.6, "RPBE": null}, "spread_in_decades": 0.2}, {"celsius": 550, "log10_per_second": {"r²SCAN+rVV10": 6.8, "HSE06-D3(BJ)": 6.8, "rev-vdW-DF2": 6.6, "RPBE": null}, "spread_in_decades": 0.2}, {"celsius": 700, "log10_per_second": {"r²SCAN+rVV10": 7.5, "HSE06-D3(BJ)": 7.5, "rev-vdW-DF2": 7.3, "RPBE": null}, "spread_in_decades": 0.2}]}, {"of": "Backwards from the path's end over saddle 1.", "rates": [{"celsius": 400, "log10_per_second": {"r²SCAN+rVV10": 3.7, "HSE06-D3(BJ)": 3.3, "rev-vdW-DF2": 3.7, "RPBE": 4.1}, "spread_in_decades": 0.4}, {"celsius": 550, "log10_per_second": {"r²SCAN+rVV10": 5.1, "HSE06-D3(BJ)": 4.8, "rev-vdW-DF2": 5.1, "RPBE": 5.5}, "spread_in_decades": 0.3}, {"celsius": 700, "log10_per_second": {"r²SCAN+rVV10": 6.1, "HSE06-D3(BJ)": 5.8, "rev-vdW-DF2": 6.1, "RPBE": 6.4}, "spread_in_decades": 0.3}]}]}, "notes": ["HSE06-D3(BJ)'s exact exchange is on VASP's coarser grid (PRECFOCK = Fast). "], "states": {"about": "All of these are r²SCAN+rVV10's, unless a key names another method. An atom's number is its place in the cell, and a bonded neighbour is any atom within about 1.3 times the sum of the covalent radii, which at a saddle can be a mere contact. Energies count from the surface before the step, with any arriving gas far away. An imaginary wavenumber is from DFT's curvature along a direction that the optimiser's model gave, so its size is roughly a lower limit. Stiff vibrations are the harmonic ones above 1300 cm⁻¹, of the atoms around the reacting bonds alone. A slab's gap and edges are those of the whole thin slab at its k-points, surface states and underside included, so they aren't the material's own. Those points omit Γ, so they can overstate even the slab's gap, and serve only to compare states. Where a molecule has no bound empty level, its LUMO is a state of its box. The dipole is the whole cell's, and is positive where its positive end is on top. Bader's charges are from VASP's smooth valence density, in basins that critic2 found, and in tests lay up to 0.23 e from those of our DFT code (about 6% of Si's, and 10% of H's). ", "in_order": [{"state": "the surface before the step", "is": "a minimum", "bonded_neighbours_Å": {"As4": "Al7 2.41, Al8 2.41, Al16 2.46", "Al8": "As5 2.41, As4 2.41, As20 2.41"}, "bader_charges_e": {"As4": -1.83, "Al8": 1.87}, "gap_eV": {"r²SCAN+rVV10": 1.85, "HSE06-D3(BJ)": 2.2}, "band_edges_from_the_vacuum_eV": {"r²SCAN+rVV10": {"highest_filled": -5.81, "lowest_empty": -3.96}, "HSE06-D3(BJ)": {"highest_filled": -6.0, "lowest_empty": -3.8}}, "dipole_e_Å": 0.06}, {"state": "the arriving gas", "is": "a molecule of SiH₄", "lengths_Å": {"Si73–H74": 1.48}, "stiff_vibrations_per_cm": [2233, 2243, 2243, 2244], "bonded_neighbours_Å": {"Si73": "H75 1.48, H76 1.48, H77 1.48, H74 1.48", "H74": "Si73 1.48"}, "bader_charges_e": {"Si73": 2.61, "H74": -0.66}, "homo_lumo_gap_eV": {"r²SCAN+rVV10": 8.75, "HSE06-D3(BJ)": 9.0}}, {"state": "the path's start", "is": "a minimum", "energy_eV": -0.45, "lengths_Å": {"Si73–As4": 3.76, "H74–Al8": 1.95, "Si73–H74": 1.52}, "stiff_vibrations_per_cm": [2043, 2243, 2265, 2283], "bonded_neighbours_Å": {"As4": "Al7 2.41, Al8 2.43, Al16 2.45", "Al8": "H74 1.95, As20 2.42, As5 2.43, As4 2.43", "Si73": "H77 1.47, H75 1.48, H76 1.48, H74 1.52", "H74": "Si73 1.52, Al8 1.95"}, "bader_charges_e": {"As4": -1.84, "Al8": 1.94, "Si73": 2.58, "H74": -0.74, "sum over the atoms from the gas": -0.04}, "gap_eV": {"r²SCAN+rVV10": 1.89, "HSE06-D3(BJ)": 2.24}, "dipole_e_Å": 0.34}, {"state": "saddle 1", "is": "a saddle", "energy_eV": 0.31, "lengths_Å": {"Si73–As4": 2.68, "H74–Al8": 1.81, "Si73–H74": 1.61}, "angles_deg": {"H74–Si73–As4": 84, "Si73–H74–Al8": 115}, "imaginary_wavenumber_per_cm": 261, "stiff_vibrations_per_cm": [1584, 1584, 2204, 2264], "bonded_neighbours_Å": {"As4": "Al16 2.44, Al8 2.46, Al7 2.46, Si73 2.68", "Al8": "H74 1.81, As5 2.43, As20 2.44, As4 2.46, Si73 2.89", "Si73": "H75 1.47, H76 1.48, H74 1.61, H77 1.61, As4 2.68, Al7 2.89, Al8 2.89", "H74": "Si73 1.61, Al8 1.81"}, "bader_charges_e": {"As4": -1.79, "Al8": 1.97, "Si73": 2.42, "H74": -0.77, "sum over the atoms from the gas": -0.33}, "gap_eV": {"r²SCAN+rVV10": 1.95, "HSE06-D3(BJ)": 2.31}, "dipole_e_Å": 0.23, "other_bonds_since_the_reactants": "Al7–Si73 and Al7–H77 formed"}, {"state": "intermediate 1", "is": "a minimum", "energy_eV": -0.01, "lengths_Å": {"Si73–As4": 2.37, "H74–Al8": 1.7, "Si73–H74": 1.73}, "other_bonds_since_the_reactants": "Al7–Si73, Al7–H77 and Al8–Si73 formed"}, {"state": "saddle 2", "is": "a saddle", "energy_eV": 0.25, "lengths_Å": {"Si73–As4": 2.33, "H74–Al8": 1.6, "Si73–H74": 2.84}, "angles_deg": {"H74–Si73–As4": 79, "Si73–H74–Al8": 90}, "stiff_vibrations_per_cm": [1826, 1858, 2230, 2272], "bonded_neighbours_Å": {"As4": "Si73 2.33, Al16 2.57, Al7 2.58, Al8 2.58", "Al8": "H74 1.60, As5 2.44, As20 2.47, As4 2.58", "Si73": "H76 1.47, H75 1.48, H77 1.56, As4 2.33, Al7 2.62", "H74": "Al8 1.60"}, "bader_charges_e": {"As4": -1.72, "Al8": 2.03, "Si73": 2.26, "H74": -0.7, "sum over the atoms from the gas": -0.4}, "gap_eV": {"r²SCAN+rVV10": 1.97, "HSE06-D3(BJ)": 2.32}, "dipole_e_Å": 0.16, "other_bonds_since_the_reactants": "Al7–Si73 and Al7–H77 formed"}, {"state": "the path's end", "is": "a minimum", "energy_eV": -0.75, "lengths_Å": {"Si73–As4": 2.34, "H74–Al8": 1.59, "Si73–H74": 4.41}, "stiff_vibrations_per_cm": [1901, 2171, 2187, 2241], "bonded_neighbours_Å": {"As4": "Si73 2.34, Al7 2.44, Al16 2.48, Al8 2.56", "Al8": "H74 1.59, As5 2.45, As20 2.47, As4 2.56", "Si73": "H77 1.48, H76 1.49, H75 1.49, As4 2.34", "H74": "Al8 1.59"}, "bader_charges_e": {"As4": -1.78, "Al8": 2.05, "Si73": 2.32, "H74": -0.7, "sum over the atoms from the gas": -0.28}, "gap_eV": {"r²SCAN+rVV10": 1.93, "HSE06-D3(BJ)": 2.29}, "dipole_e_Å": 0.1}]}, "structures": {"about": "Positions in Å of the reacting groups and the atoms that hold them, with the vacuum along +z. The slab is periodic in its plane, so two bonded atoms may be printed a cell apart. The minima and saddles are r²SCAN+rVV10's.", "the path's start": "As4 2.00 4.01 15.50; As5 6.00 4.02 15.51; Al7 0.00 5.17 14.84; Al8 4.00 5.28 14.96; Al16 2.00 2.79 13.37; As20 4.01 7.02 13.27; Si73 3.43 6.65 17.77; H74 3.98 6.64 16.35; H75 3.79 5.35 18.38; H76 4.12 7.78 18.42; H77 1.97 6.84 17.67", "saddle 1": "As4 2.00 3.87 15.40; As5 6.01 4.00 15.54; Al7 0.01 5.26 15.02; Al8 4.00 5.26 15.02; Al16 2.00 2.75 13.23; As20 3.99 7.00 13.31; Si73 2.00 6.04 16.96; H74 3.54 6.18 16.50; H75 2.00 5.15 18.13; H76 2.00 7.47 17.37; H77 0.46 6.18 16.50", "saddle 2": "As4 2.11 4.05 15.50; As5 6.08 3.91 15.50; Al7 -0.12 5.18 14.85; Al8 4.24 5.50 15.32; Al16 1.97 2.78 13.27; As20 4.03 6.97 13.34; Si73 1.40 5.77 16.90; H74 4.17 6.35 16.66; H75 1.29 5.29 18.30; H76 1.99 7.10 16.75; H77 -0.08 6.05 16.51", "the path's end": "As4 2.03 4.24 15.19; As5 6.00 3.99 15.53; Al7 -0.16 5.23 14.83; Al8 4.18 5.62 15.37; Al16 2.02 2.73 13.22; As20 4.01 6.98 13.32; Si73 1.87 2.63 16.88; H74 4.00 6.49 16.69; H75 0.66 1.79 16.67; H76 3.07 1.76 16.80; H77 1.81 3.27 18.21"}, "run_times": ["relaxations with the learned potential PET-MAD and D3(BJ) (72 atoms): 24 s on 8 vCPUs (AMD EPYC).", "search for the step's paths with the learned potential PET-MAD and D3(BJ) (77 atoms): 2,091 s on 16 vCPUs (AMD EPYC).", "r²SCAN+rVV10 relaxation in VASP, with the learned potential PET-MAD choosing the steps, 3 runs (72 to 77 atoms): 488 to 1,320 s each on 32 vCPUs (AMD EPYC).", "r²SCAN+rVV10 single point in VASP, after a rough start in RPBE, 8 runs (72 to 77 atoms): 284 to 2,275 s each on 32 vCPUs (AMD EPYC).", "r²SCAN+rVV10 relaxation of a molecule in VASP, with the learned potential PET-MAD choosing the steps (5 atoms): 106 s on 8 vCPUs (AMD EPYC).", "r²SCAN+rVV10 single point of a molecule in VASP, after a rough start in RPBE (5 atoms): 117 s on 8 vCPUs (AMD EPYC).", "r²SCAN+rVV10 search for saddles and their ends in VASP, with the learned potential PET-MAD choosing the steps (77 atoms): 7,437 s on 32 vCPUs (AMD EPYC).", "rev-vdW-DF2 single point of a molecule in VASP, after a rough start in RPBE (5 atoms): 42 s on 8 vCPUs (AMD EPYC).", "RPBE single point of a molecule in VASP, after a rough start in RPBE (5 atoms): 26 s on 8 vCPUs (AMD EPYC).", "HSE06-D3(BJ) single point of a molecule in VASP, after a rough start in RPBE (5 atoms): 40 s on 8 vCPUs (AMD EPYC).", "rev-vdW-DF2 single point in VASP, after a rough start in RPBE, 5 runs (72 to 77 atoms): 429 to 1,067 s each on 32 vCPUs (AMD EPYC).", "RPBE single point in VASP, after a rough start in RPBE, 5 runs (72 to 77 atoms): 330 to 463 s each on 32 vCPUs (AMD EPYC, Intel Xeon).", "HSE06-D3(BJ) single point in VASP, after a rough start in RPBE, 5 runs (72 to 77 atoms): 1,715 to 3,704 s each on 32 vCPUs (AMD EPYC, Intel Xeon).", "r²SCAN+rVV10 force constants by finite differences in VASP, 5 runs (72 to 77 atoms): 5,134 to 7,473 s each on 32 vCPUs (AMD EPYC, Intel Xeon).", "r²SCAN+rVV10 force constants by finite differences in VASP (5 atoms): 752 s on 8 vCPUs (AMD EPYC)."]}